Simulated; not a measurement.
{"formula": "SrSiO3", "space_group": "C2/c", "property": "relaxed structure and ground state", "method": {"name": "r²SCAN0", "program": "dft", "in_general": "The crystal is relaxed with density functional theory in a plane-wave PAW code, using r²SCAN0, a hybrid of r²SCAN with a quarter of exact exchange, with spin. DFT starts from a learned potential's guess (PET-MAD or PET-OMat) where that lies near the starting structure, and from the starting structure too where the guess goes far. A few collinear magnetic orders are tried wherever a moment survives, and the relaxation keeps the starting symmetry unless such an order lowers it. All this is at 0 K, for perfectly ordered crystals, without zero-point energy, spin–orbit coupling, a Hubbard U or long-range dispersion forces. Here r²SCAN relaxes each crystal first and searches its magnetic orders. r²SCAN0 then relaxes it again on a coarser k-mesh, and its energy is corrected to the usual mesh by the change that r²SCAN shows between the two. In HSE06, where we tested it, that leaves an error of about 2 meV per atom in an insulator, and up to 20 in a metal. Where both functionals give a crystal no moments and a gap of over 0.15 eV, and r²SCAN shows that the coarser mesh displaces its structure, that is corrected in the same way."}, "values": {"volume_Å3_per_atom": 14.72, "density_g_per_cm3": 3.69, "formation_energy_eV_per_atom": -3.32, "band_gap_eV": 7.54, "least_direct_gap_eV": 7.61, "magnetic_order": "none"}, "structure": {"cell": {"a": 12.293, "b": 7.124, "c": 10.845, "beta": 111.6}, "sites": [["Sr", "4c", 0.25, 0.25, 0], ["Sr", "8f", 0.087, 0.2401, 0.4991], ["Si", "4e", 0, 0.8311, 0.25], ["Si", "8f", 0.1237, 0.458, 0.2462], ["O", "4e", 0, 0.3695, 0.25], ["O", "8f", 0.0471, 0.0659, 0.8889], ["O", "8f", 0.1062, 0.311, 0.7481], ["O", "8f", 0.127, 0.408, 0.1053], ["O", "8f", 0.222, 0.4061, 0.3843]], "relaxed_in": "r²SCAN0", "starting_structure": "a measured one from the Crystallography Open Database", "before_relaxation": {"space_group": "C2/c", "cell": {"a": 12.333, "b": 7.146, "c": 10.885, "beta": 111.57}, "sites": [["Sr", "4c", 0.25, 0.25, 0], ["Sr", "8f", 0.0873, 0.2396, 0.4992], ["Si", "4e", 0, 0.8319, 0.25], ["Si", "8f", 0.1241, 0.4574, 0.246], ["O", "4e", 0, 0.369, 0.25], ["O", "8f", 0.0468, 0.0658, 0.8888], ["O", "8f", 0.1072, 0.3097, 0.7495], ["O", "8f", 0.1272, 0.4067, 0.1045], ["O", "8f", 0.222, 0.4059, 0.3832]]}}, "measured": ["Measured at 293 K: a = 12.333 Å, b = 7.146 Å, c = 10.885 Å and β = 111.57° (Nishi, Acta Crystallographica C, 1997; COD 2006166). The relaxed volume is 1.0% smaller. In the measured cell, the relaxed fractional coordinates put every atom within 0.02 Å of its measured place."], "notes_on_the_results": {"notes": ["Relaxed SrSiO₃: space group C2/c, 30 atoms in the primitive cell, 14.72 Å³ per atom, 3.69 g/cm³", "Neighbours: Sr1 and Sr2 have 8 O at 2.45 to 2.73 Å. Si1 and Si2 have 4 O at 1.58 to 1.66 Å [SiO₄ tetrahedron, angles 105 to 125°]. O1 and O3 have 2 Si at 1.66 Å (135° apart) and 2 Sr at 2.67 to 2.69 Å. O2, O4 and O5 have 1 Si at 1.58 Å and 3 Sr at 2.45 to 2.73 Å. The shortest Si–Si distance is 3.07 Å and Sr–Si 3.31 Å.", "Formation energy: −3.320 eV per atom, from fcc Sr (space group Fm-3m, ferromagnetic in the lowest state that our search found in r²SCAN0, unlike the real metal), Si (space group Fd-3m) and O₂ molecules.", "Magnetism: no moments.", "r²SCAN had relaxed the crystal to 14.90 Å³ per atom.", "Band gap (r²SCAN0): 7.54 eV, indirect, from a point near k = (0, 0, 0.33) to Γ. At their nearest, the two edges' k-points lie 0.21 Å⁻¹ apart. The least direct gap is 7.61 eV, at Γ. On this structure r²SCAN's gap is 5.40 eV, and its least direct gap is 5.46 eV. Here k is in the reciprocal axes of the conventional cell."]}, "run_times": {"this_calculation": ["r²SCAN single point, 4 runs (30 atoms): from 11 s (15 k-points) to 32 s (96 k-points) on 4 vCPUs (Intel Xeon), summing to 85 s.", "r²SCAN relaxation (30 atoms, 24 k-points, 5 steps): 20 s on 4 vCPUs (Intel Xeon 6975P-C).", "r²SCAN0 relaxation (30 atoms, 15 k-points, 5 steps): 67 s on 16 vCPUs (Intel Xeon 6975P-C).", "r²SCAN single point with band energies (30 atoms, 24 k-points, bands at 52 k-points): 3 s on one H100 GPU.", "r²SCAN single point with band energies, 2 runs (30 atoms, 24 k-points): 15 s (bands at 11 k-points) and 27 s (bands at 16 k-points) on 4 vCPUs (Intel Xeon).", "r²SCAN0 single point with band energies (30 atoms, 15 k-points, bands at 1 k-point): 18 s on 16 vCPUs (AMD EPYC).", "Together these used 32 vCPU-minutes and 3 s of an H100."]}}